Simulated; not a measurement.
{"formula": "Ba4SbP", "space_group": "C2/c", "property": "Mössbauer parameters", "of": {"nucleus": "121Sb"}, "method": {"name": "r²SCAN+rVV10", "program": "dft", "known_error": "In our tests its isomer shifts missed 16 measured ones by 0.5 mm/s on average, and its quadrupole couplings missed 83 measured ones of various elements, three of them Sb's, by 10% in the median."}, "notes": ["The parameters are for atoms at rest. Velocities are for the γ ray of 37.13 keV. The coupling is eQVzz, for the ground level's tabulated quadrupole moment Q of −543 mb (Stone, IAEA, INDC(NDS)-0833, 2021).", "The isomer shift is against InSb, from the density at the nucleus by a straight line that is fitted to the measured shifts of 16 sites. In our tests that line put InSb itself at +0.47 mm/s, and not at zero. How well it ranks similar crystals hasn't been tested.", "Spin–orbit coupling is left out, which can move the gradients at and beside Sb. In our tests it moved some heavy elements' by next to nothing, and Bi's in Bi₂Se₃ by over half.", "Where the asymmetry is near 1, the signs and Vzz's axis say little."], "structure": {"cell": {"a": 10.567, "b": 14.448, "c": 8.033, "beta": 125.79}, "sites": [["Ba", "8f", 0.1087, 0.17, 0.0849], ["Ba", "8f", 0.2142, 0.4391, 0.2808], ["Sb", "4e", 0, 0.6363, 0.25], ["P", "4e", 0, 0.9957, 0.25]], "relaxed_in": "r²SCAN+rVV10", "starting_structure": "a calculated one from the Alexandria database"}, "values": {"sites": {"Sb": {"isomer_shift_mm_per_s": 1.05, "quadrupole_coupling_mm_per_s": -2.13, "Vzz_1e21_V_per_m2": 4.86, "asymmetry": 0.91, "Vzz_axis": "at 48° to its shortest bond (to Ba)"}}}, "ground_state": {"method": "r²SCAN+rVV10", "program": "dft", "energy_above_hull_meV_per_atom": 61, "magnetic_order": "none"}, "notes_on_the_results": {"notes": ["By Löwdin's projections, Sb's valence shell holds 1.53 s and 3.94 p electrons, of which the p orbital along the axis of Vzz holds 1.30 electrons, and the two across it 1.32 each on average. These counts move charge from anions to cations, so they compare only between sites with like neighbours, and to about 0.03 electron. In our tests an imbalance of under 0.2 electron followed the gradient poorly. In a few test crystals an s electron was worth about −19 mm/s of shift, and a p electron +1."]}, "run_times": {"this_property": ["r²SCAN+rVV10 single point with electric field gradients, 2 runs (12 atoms): 17 s (192 k-points) and 30 s (392 k-points) on 16 vCPUs (AMD EPYC).", "r²SCAN+rVV10 single point (12 atoms, 192 k-points): 19 s on 16 vCPUs (AMD EPYC).", "Together these used 18 vCPU-minutes."]}}